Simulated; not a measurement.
{"formula": "BaMgCo2F8", "space_group": "P-1", "property": "lattice thermal conductivity", "of": {"temperature_K": 300}, "method": {"name": "harmonic phonons by finite displacements in r²SCAN+U", "program": "Our DFT code for the forces and phonopy 4.13 for the interpolation, with our own scripts for the force constants and sums", "known_error": "In our tests of r²SCAN, 11 of 136 crystals with a measured structure had an imaginary mode, and in 7 crystals whose lowest mode was at 20i to 73i cm⁻¹, VASP's lay within 9 cm⁻¹ of it."}, "notes": ["Wavevectors q are in the reciprocal axes of the conventional cell.", "The remaining notes are on the crystal's structure and ground state.", "In our tests on five chlorides and bromides, the gap in r²SCAN with a U was up to 1.5 eV too narrow. We have tested no fluoride, whose gap may be several eV too narrow.", "r²SCAN+U can choose the wrong magnetic order, or give one to a crystal that really has none."], "values": {"conductivity_W_per_m_K": null}, "structure": {"cell": {"a": 4.489, "b": 4.93, "c": 7.709, "alpha": 94.31, "beta": 92.99, "gamma": 92.76}, "sites": [["Ba", "1a", 0, 0, 0], ["Mg", "1b", 0, 0, 0.5], ["Co", "2i", 0.4831, 0.5291, 0.6932], ["F", "2i", 0.1448, 0.2294, 0.3194], ["F", "2i", 0.1842, 0.2306, 0.7111], ["F", "2i", 0.3318, 0.7314, 0.4873], ["F", "2i", 0.4512, 0.727, 0.9184]], "relaxed_in": "r²SCAN+U (U = 2.3 eV on Co)", "starting_structure": "a calculated one from the Alexandria database"}, "ground_state": {"method": "r²SCAN+U", "program": "our DFT code", "energy_above_hull_meV_per_atom": 106, "magnetic_order": "antiferromagnetic"}, "notes_on_the_results": {"notes": ["No conductivity was calculated, since the Boltzmann equation needs every phonon to be real.", "There are imaginary modes at 1 of the 8 wavevectors that were calculated. The lowest calculated mode is 19i cm⁻¹ at q = (1/2, 1/2, 1/2). It has 53% of its kinetic energy on Co and 39% on F. So the crystal would probably distort at 0 K, unless zero-point motion prevents it. Heat can make such a structure stable, which harmonic phonons can't show."]}, "run_times": {"this_property": ["Our DFT code, r²SCAN+U single point, 178 runs (spin-polarised): from 17 s (24 atoms, 32 k-points) to 4.2 min (48 atoms, 16 k-points) on 16 vCPUs, summing to 2.9 h.", "Our DFT code, PBEsol+U single point, 3 runs (24 atoms, spin-polarised): from 10 s (36 k-points) to 46 s (128 k-points) on 16 vCPUs (Intel Xeon), summing to 78 s.", "Our DFT code, PBEsol+U single point, 2 runs (24 atoms, 16 k-points, spin-polarised, light settings): 17 s each on 4 vCPUs (Intel Xeon).", "Our DFT code, PBEsol+U search for the lowest filling of the orbitals, 2 runs (24 atoms, 12 k-points, spin-polarised, light settings): 20 to 72 s each on 4 vCPUs (Intel Xeon).", "Our DFT code, PBEsol+U relaxation (24 atoms, 36 k-points, spin-polarised, 6 steps): 28 s on 16 vCPUs (Intel Xeon).", "Our DFT code, PBEsol+U single point with band energies, 2 runs (24 atoms, 128 k-points, spin-polarised): 29 s (bands at 15 k-points) and 64 s (bands at 136 k-points) on 16 vCPUs (Intel Xeon).", "Our DFT code, PBEsol+U DFPT permittivity and Born charges with their ground state (24 atoms, 36 k-points, spin-polarised): 8.5 min on 16 vCPUs (Intel Xeon).", "phonopy, phonon spectrum and thermal properties from given force constants (12 atoms): 16 s on 4 vCPUs (Intel Xeon).", "phonopy, phonon density of states from given force constants (12 atoms): 6 s on 4 vCPUs (Intel Xeon).", "Together these used 49 vCPU-hours."]}}